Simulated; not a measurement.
{"formula": "Ag2GeO4", "space_group": "Fddd", "property": "effective masses", "method": {"name": "r²SCAN without spin–orbit coupling or phonons, as the bare bands' conductivity masses, averaged over each edge's carriers at 300 K", "program": "The DFT code and BoltzTraP2 26.3.1", "known_error": "We have no test on magnets, whose masses depend strongly on the functional."}, "notes": ["A carrier's mass is the harmonic mean over directions.", "The distance to the next band is the least at one k-point, among the states within 0.1 eV of the edge.", "The moments are held in their order, which a real crystal may have lost at 300 K. Another order, even of nearly the same energy, can halve or double a heavy mass.", "Coordinates of k are in the reciprocal axes of the conventional cell.", "The remaining notes are on the crystal's structure and ground state.", "r²SCAN can choose the wrong magnetic order, or give one to a crystal that really has none."], "caution": "Some of these results are doubtful; see the notes after them.", "values": {"electron_mass_mₑ": 0.99, "electron_masses_by_direction_mₑ": {"along c": 0.57, "along a": 0.81, "along b": 28}, "electron_density_of_states_mass_mₑ": 4.0, "effective_density_of_conduction_states_at_300_K_per_cm3": 2e+20, "conduction_bottom_at": "near k = (0.49, 0, 0.47)", "distance_to_the_next_conduction_band_of_its_spin_eV": 0.5, "hole_mass_mₑ": 2.0, "hole_masses_by_direction_mₑ": {"along c": 0.94, "along a": 2.5, "along b": 22}, "hole_density_of_states_mass_mₑ": 9.6, "effective_density_of_valence_states_at_300_K_per_cm3": 7.5e+20, "valence_top_at": "near k = (0.62, 0.01, 0.36)", "distance_to_the_next_valence_band_of_its_spin_eV": 0.0}, "structure": {"origin_choice": 2, "cell": {"a": 5.96, "b": 10.215, "c": 11.93}, "sites": [["Ag", "16f", 0.125, 0.4713, 0.125], ["Ge", "8a", 0.125, 0.125, 0.125], ["O", "32h", 0.0436, 0.266, 0.4531]], "relaxed_in": "r²SCAN", "starting_structure": "a calculated one from the Alexandria database"}, "ground_state": {"method": "r²SCAN", "program": "dft", "energy_above_hull_meV_per_atom": 75, "magnetic_order": "antiferromagnetic"}, "notes_on_the_results": {"notes": ["HSE06 puts the valence top near k = (0.5, 0, 0.47), so the holes' masses may differ from these.", "The gap of these bands, 0.20 eV, is well under HSE06's, 1.56, so their edges may be other states than the real ones, or have other shapes.", "The remaining notes are on the crystal's structure and ground state.", "Without a U, the gap in r²SCAN of a compound with moments on an open d shell can be several times too narrow."]}, "run_times": {"this_property": ["r²SCAN single point with band energies, 7 runs (14 atoms, 240 k-points, spin-polarised): from 14 s (bands at 10 k-points) to 2.7 min (bands at 320 k-points) on 16 vCPUs (Intel Xeon), summing to 8.4 min.", "BoltzTraP2, band interpolation and Boltzmann transport (14 atoms, 8 bands, 547 irreducible k-points): 41 s on 4 vCPUs (AMD EPYC).", "Together these used 2.3 vCPU-hours."]}}